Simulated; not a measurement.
{"formula": "Ti2InC", "space_group": "P6_3/mmc", "property": "the elastic constants, and the bulk, shear and Young's moduli, in HSE06", "method": {"name": "small strains in HSE06, starting from the crystal as relaxed in HSE06", "program": "dft", "run_in": "HSE06", "as_run": ["The DFT code strained the relaxed crystal in HSE06. Its stresses are corrected for a coarse k-mesh by runs of r²SCAN. r²SCAN has next to no gap there, so that correction is rough."], "in_general": "The crystal is relaxed in HSE06, with D3 dispersion if its ground state is in HSE06+D3 or has layers, chains or molecules, and strained slightly along each independent direction, in its magnetic order. Each cell's atoms are relaxed on a coarse k-mesh, and r²SCAN's change of stress on a fine one corrects for that, except in magnetic, correlated or nearly gapless insulators. The moduli are Hill's means at 0 K. The DFT code relaxes the crystal and each strained cell's atoms, and gives the stresses. Our own scripts combine them and fit the constants.", "caveats": ["Those differ slightly, which adds to the error of any difference between the runs, and can by itself fail a check."]}, "caution": "Some of these results are doubtful; see the notes after them.", "structure": {"cell": {"a": 3.115, "c": 14.125}, "sites": [["Ti", "4f", "1/3", "2/3", 0.5779], ["In", "2c", "1/3", "2/3", 0.25], ["C", "2a", 0, 0, 0]], "relaxed_in": "HSE06", "starting_structure": "a calculated one from the Materials Project"}, "values": {"bulk_modulus_in_HSE06_in_GPa": 144, "shear_modulus_in_HSE06_in_GPa": 113, "Young's_modulus_in_HSE06_in_GPa": 268}, "notes_on_the_results": {"notes": ["The DFT code strained the relaxed crystal in HSE06. Its stresses are corrected for a coarse k-mesh by runs of r²SCAN. r²SCAN has next to no gap there, so that correction is rough.", "Elastic constants in GPa (atoms relaxed under strains of about 2%, x along a and y in the plane of a and b): C₁₁ = 325, C₁₂ = 73.4, C₁₃ = 56.2, C₃₃ = 277, C₄₄ = 97.9.", "A polycrystal, by Hill's mean: bulk modulus 144 GPa, shear modulus 113 GPa, Young's modulus 268 GPa, Poisson's ratio 0.19.", "With 162 k-points on the coarse mesh in place of 128, the bulk and shear moduli are 144 and 113 GPa, and single strains' stiffnesses move by up to 1%.", "Held at the hybrid's lattice and not its own, and with its atoms relaxed, r²SCAN gives a bulk modulus of 145 GPa and a shear modulus of 109 GPa."], "on_the_method": {"caveats": ["With 162 k-points on the coarse mesh in place of 128, the bulk and shear moduli are 144 and 113 GPa, and single strains' stiffnesses move by up to 1%."]}}, "run_times": {"this_calculation": ["r²SCAN relaxation in a fixed cell for the elastic constants, 5 runs (8 atoms, 2,420 k-points): from 7 s (2 steps) to 1.9 min (5 steps) on 16 vCPUs, summing to 4.5 min.", "HSE06 relaxation in a fixed cell for the elastic constants, 4 runs (8 atoms, 128 k-points, 4 steps): 36 s to 2.2 min each on 16 vCPUs (AMD EPYC), summing to 5.2 min.", "r²SCAN single point for the elastic constants, 8 runs (8 atoms): from 4 s (128 k-points) to 9 s (162 k-points) on 4 vCPUs, summing to 46 s.", "r²SCAN single point for the elastic constants, 2 runs (8 atoms, 2,420 k-points): 11 to 22 s each on 4 vCPUs.", "r²SCAN single point for the elastic constants, 2 runs (8 atoms, 2,420 k-points): 15 s each on 16 vCPUs (AMD EPYC).", "HSE06 single point for the elastic constants, 4 runs (8 atoms, 162 k-points): 24 s to 3.9 min each on 16 vCPUs, summing to 6.2 min.", "Together these used 4.5 vCPU-hours."]}}